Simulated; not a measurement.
{"formula": "Sr2ZnMoO6", "space_group": "I4/m", "property": "surface energy and band edges", "of": {"face": "(1 0 1)", "termination": "half a plane of Zn, with O at 1.00 Å beneath it as cut"}, "method": {"name": "r²SCAN on a slab, with HSE06 for the band edges that are marked so", "program": "dft", "known_error": "In our tests on ten faces, ionisation energies were on average 0.4 eV off in HSE06 and 0.8 in r²SCAN, and up to 1.1 and 1.7 too low (MgO), and seven faces' affinities 0.3 and 0.4 eV off on average, and up to 0.9 and 1.2; the surface energy is untested."}, "notes": ["The band edges are the crystal's own, and leave out the face's states in the gap.", "The cut leaves half of one plane on each side, and a face that ends in a whole plane can have very different values.", "The cut breaks 22.1 Sr–O (2.59 to 3.05 Å) and 11.1 Zn–O (2.07 to 2.09 Å) bonds per nm², for the two new faces together.", "The slab is bare and stoichiometric. A learned potential (PET-OMat) chose its cut and starting positions, from which r²SCAN relaxed it, with its middle held. A reconstruction may have been missed.", "The remaining notes are on the crystal's structure and ground state.", "The gap in r²SCAN is typically 20 to 30% too narrow, by our tests."], "caution": "Some of these results are doubtful; see the notes after them.", "structure": {"cell": {"a": 5.562, "c": 8.019}, "sites": [["Sr", "4d", 0, 0.5, 0.25], ["Zn", "2a", 0, 0, 0], ["Mo", "2b", 0, 0, 0.5], ["O", "4e", 0, 0, 0.2607], ["O", "8h", 0.2189, 0.302, 0]], "relaxed_in": "r²SCAN", "starting_structure": "a measured one from the Crystallography Open Database", "slab": {"atoms": 100, "thickness_A": 22.9, "surface_cell": {"a": 5.62, "b": 9.67, "gamma": 90.6}}}, "values": {"surface_energy_J_per_m2": 1.03, "ionisation_energy_eV": 5.21, "electron_affinity_eV": 2.7, "ionisation_energy_hse06_eV": 6.01, "electron_affinity_hse06_eV": 2.36, "gap_at_face_eV": 2.36, "filled_surface_states_above_valence_top_eV": 0.15, "tensile_surface_stress_averaged_over_directions_N_per_m": -1.2, "outer_atoms_move_out_from_slab_middle_A": {"Zn": -0.59}}, "ground_state": {"method": "r²SCAN", "program": "dft", "energy_above_hull_meV_per_atom": 3, "magnetic_order": "none"}, "notes_on_the_results": {"notes": ["The surface stress isn't converged with thickness: a thinner slab gives -1.4 N/m."]}, "run_times": {"this_property": ["The learned potential PET-OMat, first guess at the structure, which DFT may not use (10 atoms): 10 s on 4 vCPUs (AMD EPYC).", "The learned potential PET-OMat, screening and relaxations of candidate slabs, 3 runs (at most 128 atoms): from 82 s (1 face) to 9.1 min (12 faces) on 16 vCPUs, summing to 13 min.", "r²SCAN relaxation in a fixed cell, 6 runs (cell with vacuum): from 21 s (40 atoms, 6 k-points, 6 steps) to 71 s (100 atoms, 6 k-points, 7 steps) on 16 vCPUs (AMD EPYC), summing to 3.7 min.", "r²SCAN single point, 9 runs: from 9 s (20 atoms, 72 k-points) to 61 s (100 atoms, 12 k-points, cell with vacuum) on 16 vCPUs (AMD EPYC), summing to 3.4 min.", "r²SCAN single point, 3 runs: from 10 s (10 atoms, 108 k-points) to 28 s (40 atoms, 6 k-points, cell with vacuum) on 4 vCPUs (AMD EPYC), summing to 51 s.", "r²SCAN single point with band energies, 3 runs (12 k-points, cell with vacuum): from 48 s (60 atoms, bands at 22 k-points) to 2.0 min (100 atoms, bands at 22 k-points) on 16 vCPUs (AMD EPYC), summing to 4.0 min.", "r²SCAN single point with band energies (10 atoms, 4×4×4 k-mesh, bands at 1 k-point): 6 s on 4 vCPUs (AMD EPYC).", "HSE06 single point with band energies (10 atoms, 4×4×4 k-mesh, bands at 4 k-points): 18 s on 16 vCPUs (AMD EPYC).", "HSE06 single point, 3 runs (6 k-points, cell with vacuum): from 5.1 min (40 atoms) to 41 min (60 atoms) on 16 vCPUs (AMD EPYC), summing to 54 min.", "Together these used 21 vCPU-hours.", "These runs were for 3 cuts of its faces together."]}}